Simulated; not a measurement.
{"formula": "Mg3Bi2", "space_group": "P-3m1", "property": "a first look at the mean thermal expansion and, from orthorhombic up, each axis's", "method": {"name": "quasi-harmonic phonons in a learned potential, starting from the crystal as relaxed in r²SCAN+rVV10", "program": "the learned potential PET-OMat", "settings": {"potential": "PET-OMat"}, "in_general": "The potential, not DFT, relaxes the crystal, whose phonons are calculated with it pulled and pushed. Grüneisen's relation gives the expansion, at the volume of 0 K. A potential's phonons can change erratically with strain. Which axis expands most is often wrong. The potential gives the forces and stresses. Our own scripts relax the crystal and take its compliance and force constants by finite differences, phonopy interpolates those, and the scripts sum over the modes."}, "caution": "Some of these results are doubtful; see the notes after them.", "structure": {"cell": {"a": 4.647, "c": 7.373}, "sites": [["Mg", "1a", 0, 0, 0], ["Mg", "2d", "1/3", "2/3", 0.3711], ["Bi", "2d", "1/3", "2/3", 0.7773]], "relaxed_in": "r²SCAN+rVV10", "starting_structure": "a calculated one from the Materials Project"}, "values": {"mean_linear_thermal_expansion_at_300_K_by_a_learned_potential_in_10⁻⁶/K": null, "mean_linear_thermal_expansion_from_300_to_1000_K_by_a_learned_potential_in_10⁻⁶/K": null, "mean_Grüneisen_parameter_at_300_K_by_a_learned_potential": null, "thermal_pressure_coefficient_at_300_K_by_a_learned_potential_in_MPa/K": null, "Reuss_bulk_modulus_at_300_K_by_a_learned_potential_in_GPa": null, "heat_capacity_at_constant_pressure_at_300_K_by_a_learned_potential_in_J/(K·mol_of_atoms)": null, "thermal_expansion_along_a_at_300_K_by_a_learned_potential_in_10⁻⁶/K": null, "thermal_expansion_along_b_at_300_K_by_a_learned_potential_in_10⁻⁶/K": null, "thermal_expansion_along_c_at_300_K_by_a_learned_potential_in_10⁻⁶/K": null}, "notes_on_the_results": {"notes": ["Thermal expansion, quasi-harmonic to first order, in the learned potential PET-OMat, which learned PBE: not settled, since on a structure that the potential relaxed and DFT didn't, the crystal's phonons, averaged over its pulls and pushes, have an imaginary mode of 10i cm⁻¹ at q = (0.47, 0, 0.38), which has 85% of its kinetic energy on Bi. It may be unstable, or turn so under a slight strain, but a potential can also invent such a mode. Here q is in the reciprocal axes of the conventional cell."]}, "run_times": {"this_calculation": ["The learned potential PET-OMat, relaxation (5 atoms): 11 s on 4 vCPUs (AMD EPYC).", "The learned potential PET-OMat, relaxation, and quasi-harmonic phonons in supercells (5-atom unit cell): 46 s on 4 vCPUs (AMD EPYC).", "Together these used 3.8 vCPU-minutes."]}}